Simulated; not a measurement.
{"formula": "CaLa5In4", "space_group": "P4/mmm", "property": "a calculation that gave no result", "of": {"calculation": "magnetocrystalline anisotropy", "settings": {"functional": "r2SCAN", "self-consistent": false}}, "method": {"name": "magnetocrystalline anisotropy, for the crystal as relaxed in r²SCAN", "program": "dft"}, "notes": ["The remaining notes are on the crystal's structure and ground state.", "r²SCAN can give a metal moments that are too large, or that the real one lacks, and can choose the wrong order."], "structure": {"cell": {"a": 3.992, "c": 20.632}, "sites": [["Ca", "1a", 0, 0, 0], ["La", "1d", 0.5, 0.5, 0.5], ["La", "2h", 0.5, 0.5, 0.123], ["La", "2h", 0.5, 0.5, 0.3106], ["In", "2g", 0, 0, 0.2131], ["In", "2g", 0, 0, 0.4054]], "relaxed_in": "r²SCAN", "starting_structure": "a calculated one from the Alexandria database"}, "ground_state": {"method": "r²SCAN", "program": "dft", "energy_above_hull_meV_per_atom": 94, "magnetic_order": "antiferromagnetic"}, "notes_on_the_results": {"notes": ["The anisotropy is not settled, since the spins' response to spin–orbit coupling could not be solved."]}, "run_times": {"this_calculation": ["r²SCAN single point with force-theorem magnetic anisotropy, stopped by an error (10 atoms, 162 k-points, spin-polarised): 2.5 min on 16 vCPUs (Intel Xeon)."]}}